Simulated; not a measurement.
{"formula": "BaSr2MgBr8", "space_group": "P2/m", "property": "relaxed structure and formation energy", "method": {"name": "r²SCAN+rVV10", "program": "dft"}, "notes": ["The hull is built from a list of measured and predicted phases of these elements, in the same method. Most of those were relaxed by a learned potential and then loosely by DFT, which in a few left the potential's cell as it was.", "A label such as Br1 counts that element's sites, in the structure's order.", "The formation energy is relative to bcc Ba, fcc Sr (ferromagnetic in r²SCAN+rVV10, unlike the real metal; the moments lower that metal by about 8 meV per Sr atom), hcp Mg and solid Br₂.", "Our list of phases has no other structure of this formula, so none was compared.", "The gap of a halide in r²SCAN+rVV10 is typically 25 to 35% too narrow, by our tests."], "values": {"formation_energy_eV_per_atom": -2.189, "energy_above_hull_meV_per_atom": 92, "cohesive_energy_eV_per_atom": 3.84, "band_gap_eV": 4.48, "gap_is_direct": true, "least_direct_gap_eV": 4.48, "density_g_per_cm3": 3.84, "volume_Å3_per_atom": 35.2, "magnetic_order": "none", "dimensions_of_bonding": 3, "is_polar": false, "nearest_neighbours_Å": {"Mg–Br": 2.68, "Sr–Br": 3.03, "Ba–Br": 3.15}, "neighbours": {"Ba": "6 Br (2 at 3.15 and 4 at 3.21 Å) [BaBr₆ octahedron, angles 71 to 109°]", "Sr": "6 Br (2 at 3.03 and 4 at 3.04 Å) [SrBr₆ octahedron, angles 75 to 98°]", "Mg": "6 Br (4 at 2.68 and 2 at 2.75 Å) [MgBr₆ octahedron]", "Br1": "2 Sr at 3.03 Å and 1 Ba at 3.15 Å", "Br2": "1 Mg at 2.75 Å and 2 Sr at 3.04 Å", "Br3": "1 Mg at 2.68 Å, 1 Sr at 3.04 Å and 1 Ba at 3.21 Å"}, "lowest_mixture_of_other_formulas": [{"formula": "Sr2MgBr6", "space_group": "P2_1/c", "share_of_atoms": 0.562, "formation_energy_eV_per_atom": -2.186, "structure_is_from": "Alexandria"}, {"formula": "Ba2SrBr6", "space_group": "P-62m", "share_of_atoms": 0.375, "formation_energy_eV_per_atom": -2.517, "structure_is_by_analogy": true}, {"formula": "MgBr2", "space_group": "P-3m1", "share_of_atoms": 0.062, "formation_energy_eV_per_atom": -1.71, "structure_is_from": "the Materials Project"}], "energy_above_that_mixture_meV_per_atom": 92}, "structure": {"cell": {"a": 6.731, "b": 9.086, "c": 6.907, "beta": 90.28}, "sites": [["Ba", "1a", 0, 0, 0], ["Sr", "2l", 0.5, 0.2653, 0.5], ["Mg", "1b", 0, 0.5, 0], ["Br", "2m", 0.2563, 0, 0.6202], ["Br", "2n", 0.2315, 0.5, 0.6727], ["Br", "4o", 0.2358, 0.2878, 0.143]], "relaxed_in": "r²SCAN+rVV10", "before_relaxation": {"source": "a calculated one from the Alexandria database", "space_group": "P2/m", "cell": {"a": 6.912, "b": 9.228, "c": 7.097, "beta": 90.67}, "sites": [["Ba", "1a", 0, 0, 0], ["Sr", "2l", 0.5, 0.2657, 0.5], ["Mg", "1b", 0, 0.5, 0], ["Br", "2m", 0.275, 0, 0.6407], ["Br", "2n", 0.2533, 0.5, 0.6893], ["Br", "4o", 0.2177, 0.2882, 0.1596]]}}, "notes_on_the_results": {"notes": ["DFT reaches this structure both by itself and after a learned potential has taken the relaxation's first steps. No distortion of lower symmetry was looked for, except any that an order of spins or orbitals brings, so the crystal may be unstable against one.", "Through its 6 Br, Ba shares edges with 2 Mg, and corners with 8 Sr. Through its 6 Br, Sr shares edges with 2 Sr, and corners with 4 Ba and 4 Mg. Through its 6 Br, Mg shares edges with 2 Ba, and corners with 8 Sr.", "No moments survive from a start with parallel spins.", "The band gap is direct, at Γ."], "on_the_method": {"known_error": "On compounds with a large volume per atom in our tests, it missed measured formation enthalpies by 0.06 eV per atom and volumes by 1.7% on average. Its competing phases and elements may have used any of our builds. Put on one zero, their energies agreed within 0.13 meV per atom in nine of ten, but about one magnetic run in fifty ended in another state."}}, "run_times": {"relaxation_and_ground_state": ["The learned potential PET-MAD, first guess at the structure, which DFT may not use (12 atoms): 14 s on 4 vCPUs (AMD EPYC).", "r²SCAN+rVV10 single point, 2 runs (12 atoms, 24 k-points, spin-polarised): 29 to 31 s each on 4 vCPUs (Intel Xeon).", "r²SCAN+rVV10 relaxation, 3 runs (12 atoms): from 9 s (96 k-points, 2 steps) to 14 s (16 k-points, 5 steps) on 16 vCPUs (Intel Xeon), summing to 33 s.", "r²SCAN+rVV10 single point with band energies, 2 runs (12 atoms, 24 k-points): 9 s (bands at 27 k-points) and 11 s (bands at 68 k-points) on 16 vCPUs (Intel Xeon).", "Together these used 19 vCPU-minutes."]}}